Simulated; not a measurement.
{"formula": "YInBi2", "space_group": "P4/mmm", "property": "optical response and colour of a metal", "method": {"name": "r²SCAN+rVV10", "program": "dft", "known_error": "In our tests on 21 metals, its reflectance near 633 nm missed the measured one by 4 percentage points in the median, but by 19 to 28 in copper, TiN and AuAl₂, and in an earlier test by 38 in VN."}, "notes": ["The spectrum is that of independent particles, without local fields or spin–orbit coupling. The free electrons' damping isn't calculated, but taken as 0.1 eV. The transitions between bands are smeared by 0.1 eV, and their lifetimes, which would smooth peaks and dips, are left out.", "A reflectance is a flat surface's at normal incidence, and the colour is that of its mirror reflection in daylight. They and ε are means over polarisations. The film is free-standing and has that mean ε, and the sunlight is AM1.5G. The sphere is far smaller than the wavelength, and a value for a range is a mean over photon energy.", "The lowest plasmon is taken as the first energy at which ε₁ rises through zero with an ε₂ under 2, or under 5 if that zero is sharp. The strongest peak of energy loss can lie far higher. Over 8 eV ε₁ often grazes zero, so the plasmon can be many eV wide, and another zero could have counted. Its energy hasn't been tested against measurement."], "values": {"unscreened_plasma_energy_of_free_electrons_eV": 7.31, "least_unscreened_plasma_energy_over_polarisations_eV": 7.1, "polarisation_of_plasmon_and_onset": "none, as they are those of the mean ε", "lowest_plasmon_eV": 13.64, "interband_onset_eV": null, "reflectance_percent": {"450 nm": 59, "550 nm": 65, "633 nm": 68, "650 nm": 68}, "permittivity_at_633_nm": {"ε1": -12, "ε2": 16}, "interband_ε2": {"0.5 eV": 81, "0.75 eV": 65, "1 eV": 41, "1.25 eV": 22, "1.5 eV": 17, "2 eV": 15, "3 eV": 14, "5 eV": 6.6}, "plasmonic_quality_−ε1/ε2_at_633_nm": 0.74, "colour_CIELAB": {"L*": 84, "a*": 1, "b*": 5, "C*": 5}, "sunlight_absorbed_by_an_opaque_piece_percent": 26, "daylight_through_a_10_nm_film_percent": 25, "width_of_hyperbolic_range_eV": 0.0, "absorption_of_a_small_sphere_in_water_um2_per_um3": {"400 to 700 nm": 16, "700 to 1350 nm": 3.1}, "mean_interband_ε2_from_800_to_2500_nm": 43}, "structure": {"cell": {"a": 5.145, "c": 4.212}, "sites": [["Y", "1a", 0, 0, 0], ["In", "1c", 0.5, 0.5, 0], ["Bi", "2e", 0, 0.5, 0.5]], "relaxed_in": "r²SCAN+rVV10", "starting_structure": "a calculated one from the Alexandria database"}, "ground_state": {"method": "r²SCAN+rVV10", "program": "dft", "energy_above_hull_meV_per_atom": 150, "magnetic_order": "none"}, "notes_on_the_results": {"notes": ["The free electrons' plasma energy is 7.31 eV (7.4 across c and 7.1 along c). With the transitions between bands, the lowest plasmon lies at 13.64 eV, where the mean ε₁ rises through zero and ε₂, with the free electrons' part, is 0.38.", "The mean ε₂ of the transitions between bands is already over 1 at 0.3 eV, the lowest energy that is looked at, so no onset is given. A clear window, in which it stays under 1 just above the plasmon, is looked for only where the plasmon lies under 5 eV.", "At 633 nm, by axis, ε is −16 + 15i across c and −4.4 + 18i along c. Depending on the polarisation, it reflects 73% across c and 57% along c, a contrast of 16 points.", "The absorption of a small sphere of it in water has no strong, clear peak between 0.5 and 5 eV, but rises to 78 μm² per μm³ by 5 eV. The sphere's plasmon needs ε₁ near −3.5 and a small ε₂."]}, "run_times": {"this_property": ["r²SCAN+rVV10 single point with independent-particle optics (4 atoms, 500 k-points, 66 bands, k·p interpolation between the k-points): 43 s on 4 vCPUs (Intel Xeon)."]}}